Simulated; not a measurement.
{"material": "amorphous In₅₇Hf₂₅Zn₁₈ oxide", "nominal_atomic_percent": {"Hf": 9.86, "In": 22.49, "O": 60.55, "Zn": 7.1}, "how_its_cells_were_made": "The learned potential PET-MAD-S 1.6 cooled 6 melts of about 98 atoms (starting temperature 4000 to 4400 K) at 87 to 97 K/ps, with its pressure corrected to DFT's, to 45% of their starting temperature, and then to 300 K in a few ps. VASP, in r²SCAN+rVV10 without spin, then relaxed each glass's atoms and volume at 0 K. Springs kept the hot anions from pairing. So fast a quench leaves more disorder than a real glass has, and the composition may really crystallise or unmix.", "cells": 6, "density": {"method": "The volume that VASP's r²SCAN+rVV10 gave after the learned potential's quench.", "known_error": "It was 4% from the measured density (root mean square) in 45 oxide glasses and dense films.", "g_per_cm3": 7.38}, "thermal_conductivity": {"method": "Calculated by the harmonic theory of Allen and Feldman, in r²SCAN+rVV10 without spin, by our plane-wave PAW DFT code. That relaxed each cell's atoms again at its volume, to 0.003 eV/Å, and found its force constants by perturbation theory, at 500 eV and Γ. They were interpolated to 4×4×4 wavevectors, with the long-ranged forces of the Born charges. A mode's diffusivity sums its couplings to the others by the heat flux, and we gave that sum's delta function a Gaussian's standard deviation of 0.99 to 1.1 meV, which is four spacings of the lower half of the modes. The modes have Bose–Einstein statistics, and the structure is frozen at every temperature. Anharmonicity, the long free paths of sound waves, any electrons' heat and a film's interfaces are left out.", "known_error": "It usually reads low, and it failed its check on films. For about 55 bulk oxide glasses at room temperature, it gave a median 0.8 of the measured value, and 0.65 to 1.1 for eight in ten. About a quarter of those were measured as diffusivities, which we multiplied by our own heat capacities. For 19 oxide and nitride films the median was 0.8 too, but that range was 0.5 to 1.6, and it predicted the changes between one laboratory's films no better than assuming none. In–Zn and In–Ga–Zn oxides read 0.45 to 0.75, and no oxide of Hf or Zr could be checked. Other temperatures are nearly unchecked, and the cold values can be much lower still, as Si₃N₄'s was at 100 K.", "numerical_tests": "In tests on three to fourteen oxide cells each, other k-points, a higher cutoff or HSE06 moved the value at 300 K by under 2%. Twice the atoms moved Al₂O₃'s by 2%, and SiO₂'s by −1 ± 8%. VASP's force constants, with our own sum, agreed within 3% in two cells.", "cautions": ["Some of these results are doubtful; see the notes after them."], "at_300_k_w_per_m_k": 0.783, "its_standard_error_over_the_cells": 0.01, "by_cell_at_300_k_w_per_m_k": {"1": 0.753, "2": 0.832, "3": 0.773, "4": 0.777, "5": 0.783, "6": 0.781}, "thermal_diffusivity_at_300_k_mm2_per_s": 0.311, "by_temperature_w_per_m_k": {"100 K": 0.428, "150 K": 0.567, "200 K": 0.666, "250 K": 0.735, "300 K": 0.783, "400 K": 0.841, "500 K": 0.872, "600 K": 0.89}, "notes_on_the_results": {"cautions": ["In cell 6, the Bragg reflections are near or over our limit for a glass, so there may be some crystalline order."]}}, "minimum_thermal_conductivity": {"method": "Cahill and Pohl's formula, for comparison, with the speeds of sound from Voigt's averages of VASP's r²SCAN+rVV10 elastic constants. For those a learned potential proposed how the ions follow a strain.", "known_error": "For about 75 oxides and nitrides, the value at 300 K was a median 1.0 times the measured one, and 0.7 to 1.6 for eight in ten. Such cells' Young's moduli average about a fifth under the measured ones, so the speeds are probably a tenth low.", "longitudinal_and_transverse_speeds_km_per_s": [4.71, 2.34], "at_300_k_w_per_m_k": 0.86, "at_high_temperature_w_per_m_k": 0.95}, "thermodynamics": {"method": "Our harmonic sums over the same r²SCAN+rVV10 modes of our DFT code, at constant volume.", "known_error": "They weren't checked against measurements. They leave out anharmonicity, expansion, the glass transition and the configurational entropy.", "heat_capacity_j_per_g_k": {"100 K": 0.156, "150 K": 0.224, "200 K": 0.277, "250 K": 0.314, "300 K": 0.341, "400 K": 0.375, "500 K": 0.393, "600 K": 0.404}, "vibrational_entropy_at_300_k_j_per_k_and_mole_of_atoms": 22.4, "zero_point_energy_mev_per_atom": 61.1}, "vibrations": {"method": "Our sums over the same harmonic r²SCAN+rVV10 modes and Allen–Feldman diffusivities of our DFT code, with the cells pooled. A participation ratio is 1 where all atoms share a mode's energy equally.", "known_error": "They weren't checked against measurements. In four cells of various glasses, VASP's wavenumbers agreed within about 5 cm⁻¹ (root mean square). So small a cell describes the lowest band poorly, and overstates a localised mode's participation ratio.", "columns": ["per cent of the modes", "their mean diffusivity in mm²/s", "per cent of the conductivity at 300 K", "their mean participation ratio at Γ", "per cent of the infrared intensity at Γ, by the Born charges of every cell"], "by_wavenumber_per_cm": {"0 to 50": [2.2, 0.732, 6.6, 0.17, 0.3], "50 to 100": [10.2, 0.425, 17.3, 0.27, 1.1], "100 to 150": [12.1, 0.381, 18.3, 0.31, 2.0], "150 to 200": [9.8, 0.347, 13.1, 0.36, 3.7], "200 to 250": [8.5, 0.244, 7.7, 0.35, 6.4], "250 to 300": [6.6, 0.208, 4.8, 0.32, 10.8], "300 to 350": [6.4, 0.241, 5.1, 0.29, 13.1], "350 to 400": [6.5, 0.271, 5.5, 0.28, 16.9], "400 to 450": [7.0, 0.286, 5.9, 0.28, 16.0], "450 to 500": [7.2, 0.27, 5.2, 0.29, 10.7], "500 to 550": [6.7, 0.254, 4.2, 0.27, 7.4], "550 to 600": [5.7, 0.233, 3.0, 0.25, 4.6], "600 to 650": [4.7, 0.209, 2.0, 0.19, 3.1], "650 to 700": [3.3, 0.143, 0.9, 0.13, 1.8], "700 to 750": [2.3, 0.069, 0.3, 0.08, 1.4], "750 to 800": [0.6, 0.046, 0.0, 0.05, 0.6], "800 to 850": [0.1, 0.032, 0.0, 0.02, 0.1]}}, "dielectric_response": {"method": "Perturbation theory in r²SCAN+rVV10 by our DFT code, on a shifted 2×2×2 mesh, with the ions' part from the harmonic modes at Γ. One soft mode can dominate that part in a cell, so these are medians over every cell.", "known_error": "These weren't themselves checked against measurements. In 356 oxide cells both constants were a median 2% above those of a method in VASP, whose static constant erred by about 25% against measured oxides. That one was 1.6 to 1.8 times too high for five of nine films with much La or Zr, and only 0.4 to 0.6 of the four highest measured constants, those of Nb₂O₅, SrTa₂O₆, LaLuO₃ and a bismuth borate.", "electronic_dielectric_constant": 4.31, "static_dielectric_constant": 17.3, "mean_born_charges_e": {"Hf": 4.88, "In": 3.27, "O": -2.26, "Zn": 2.14}}, "run_times": ["r²SCAN+rVV10 relaxation, perturbation theory with a field and Allen–Feldman sums in our DFT code, 6 runs (96 to 99 atoms): 602 to 849 s each on 16 vCPUs (AMD EPYC)."]}